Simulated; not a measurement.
{"reaction": "[Zr(OH)₄(H₂O)₂] + NH₃ ⇌ [Zr(NH₃)(OH)₄(H₂O)] + H₂O", "what": "Exchange of hydroxide, oxide or water for NH₃, to give Zr(IV) with 1 × ammonia, at a net charge of 0", "ligand": {"name": "ammonia", "as_a_neutral_molecule": "NH₃", "SMILES_without_its_movable_protons,_and_with_its_donors_numbered": "[NH3:1]"}, "about": "An equilibrium in water at 25 °C and infinite dilution, of the sort that decides what wet etches, cleans and polishes dissolve and keep in solution. A complex here has one central atom, and is given in its lowest form found, with whatever number of bound waters that has. Ions and ligands are crossed to fill series, so many of these species would really precipitate, polymerise or react further, or form too slowly to be seen, and none of that is considered.", "series": ["Exchange of hydroxide, oxide or water for NH₃, to give M(IV) with 1 × ammonia, at a net charge of 0", "Exchange of hydroxide, oxide or water for L, with a charge of 0, to give Zr(IV) with 1 × L, at a net charge of 0", "Exchange of hydroxide, oxide or water for NH₃, to give Zr(IV) with n × ammonia, at a net charge of 0", "Exchange of hydroxide, oxide or water for NH₃, to give Zr(IV) with 1 × ammonia, at a net charge of q"], "method": {"solvent": "There are two models of the water, both inside a continuum. The fuller one gives each solute 12 explicit outer waters, beyond any that are bound to its centre. The other has no outer waters. The continuum has no hydrogen bonds, and hydrates small or highly charged ions too weakly, so without outer waters a reaction that neutralises charge is often too favourable by many powers of ten.", "structures": "The learned potential OrbMol-v2, with a cheap continuum and corrections from DFT, searched the number of bound waters, the donors, the protons' places, the shape and the conformation. The lowest forms were then relaxed in B3LYP-D4 by PySCF, in C-PCM water with SMD's radii, with def2-SVP on H to F, def2-TZVP on heavier atoms (less the main groups' f functions), and diffuse functions on N, chalcogens and halogens. They were ranked by their free energy in ωB97M-V, the main method, less 8 kJ/mol for each bound water, which is our estimate of its gain from outer waters. The lowest was given outer waters, as were any close second and any likely form with one or two more bound waters, which may last only among outer ones. The lowest of those was then taken, by that method and the potential's vibrations, or by DFT's own where those were in doubt. It's used in every method. The model with no outer waters uses the form from which that cluster was begun, which needn't be its own lowest. Except under its clusters, a species is described below as it is with no outer waters.", "outer_waters": "The learned potential searched about 250 arrangements of the outer waters on that form, and B3LYP-D4 relaxed the whole of the likeliest cluster in which the solute keeps its protons and ligands. Its vibrations are from one-sided differences of DFT's forces, less the potential's estimate of their anharmonic error. A solute X has the chemical potential of X(H₂O)₁₂, less that of (H₂O)₁₂ at a twelfth of the liquid's concentration. One minimum so stands for the liquid's many arrangements. Bound waters may come off as it relaxes, which leaves more than 12 outer ones, and those further ones are subtracted at water's own chemical potential. The solute's conformation isn't searched again among the waters, so it may keep an inner hydrogen bond that they would really open. A free ligand, or an ion with only water's ligands, usually has the mean of two or three independent searches. Any CCSD(T) value with outer waters is ωB97M-V's, plus what CCSD(T) changes in the reaction without them, in which each proton is for this counted as H₃O⁺ less H₂O. There is none if a species has another form among the waters.", "free_energies": "All methods share the terms for nuclear motion: a rigid rotor with B3LYP-D4's unscaled harmonic vibrations, from differences of its forces, with Grimme's free-rotor entropy for modes under about 100 cm⁻¹. Small imaginary wavenumbers, which waters' nearly free turns often give, count as real. The terms include the spin's multiplicity and the symmetry number, which for a complex and its clusters is that of its donors on the nearest ideal polyhedron, halved if it's chiral and its ligand isn't. A linear complex has the whole molecule's, if that is larger. Other forms, conformers and orbital degeneracy aren't counted. Solutes are at 1 mol/L, and water is the pure liquid.", "stand_ins": "So it searched again, with a closed-shell element standing in for the centre, for the outer waters of [Zr(OH)₄(H₂O)₂], and for the outer waters of [Zr(NH₃)(OH)₄(H₂O)]. DFT relaxed both results with the real element, and the second was taken if it was clearly lower or a new form.", "energies": "Final energies are single points by PySCF, in the def2-TZVPD basis with density fitting, in SMD's continuum of water at 25 °C, with SMD18's radii for Br and I and at least 2 Å for each metal. Elements past Kr have def2's scalar-relativistic core potentials, and there is no other relativity, no spin–orbit coupling and no counterpoise correction. The second continuum is C-PCM, with 1.2 times the van der Waals radii (1.32 Å for H, and at least 2.4 Å for metals) and no surface tensions. The values in a vacuum are on the same structures. There most ions with two or more negative charges don't bind their last electrons, which only the basis holds in. CCSD(T) is a composite estimate of its basis limit in a vacuum, with ωB97M-V's solvation energy added: Hartree–Fock in quadruple zeta, MP2's correlation extrapolated from triple and quadruple zeta (both by PySCF), and Psi4's DLPNO-CCSD(T) less its local MP2 in triple zeta, with its normal cut-offs, but for a tight one on pairs and looser ones on triples. The bases are jun-cc-pV(n+d)Z for H, B to F and Al to Cl, cc-pwCVnZ for the d block, and aug-cc-pwCVnZ less its highest diffuse shell for the heavier p block, with core potentials from Cu on. The d block's outer cores and the heavier p block's d shells are correlated, and other cores are frozen. On 14 small reactions of ours, the local approximation was 0.014 eV (0.6% of their mean size) from canonical CCSD(T) on average, and at most 0.04 eV (3%), and bound every complex a little too weakly. ", "water": "With outer waters, a water molecule's chemical potential is the step from (H₂O)₁₂ to (H₂O)₁₃, by the means of about 16 searches of each. Without them, it's that of one molecule in the continuum, at 55.34 mol/L.", "properties": "Charges, spins and Wiberg's bond orders are of ωB97M-V's orbitals in SMD, in intrinsic atomic orbitals that are built on the free atoms' Hartree–Fock orbitals. The frontier levels are that calculation's too, where the lowest empty one is often a diffuse state, and the dipole is about the centre of mass.", "tests": "Of 464 species that were searched again with twice the starts, 13 came out over 14 kJ/mol lower with outer waters, which is 2.5 powers of ten in a constant, and 13 as much higher. The largest fall was 25 kJ/mol. Of 925 searches of outer waters on ions that had several, 1 ended over 25 kJ/mol above their middle one, or the lower of two. Such a stray is left out, but wouldn't be noticed in a complex with a ligand, which nearly always has only one. In 189 reactions with no outer waters, ωB97M-V/def2-QZVPPD was 2.9 kJ/mol from the main method on average (4.2% of their free energies' mean size). In 189 reactions with no outer waters, ωB97M-V by Psi4 was 0.9 kJ/mol from the main method on average (1.3% of their free energies' mean size).", "runs": "The runs below include those on rival forms, whose warnings needn't apply to the forms that are used."}, "results": [{"model": "with 12 outer waters", "equation": "[Zr(OH)₄(H₂O)₂] + NH₃ ⇌ [Zr(NH₃)(OH)₄(H₂O)] + H₂O", "known_error": "We found too few measured constants of this sort to check it. As a rough guide, this is the check of our binding constants. Against 553 binding constants that were measured, or follow from measured constants, ωB97M-V's values with 12 outer waters were 2.5 powers of ten off on average (50% of their mean size), with a mean error of +1.8.", "scatter": "Independent searches of one solute's outer waters scatter by about 6 kJ/mol, which here is a standard deviation of about 1.3 in the value.", "log₁₀ K of exchange": {"ωB97M-V": 2.1, "PBE0-D3(BJ)": 1.8, "r²SCAN-D4": 0.9, "CCSD(T)": 2.2}, "agreement": "The 4 methods agree in sign, and span 1.3, or 62% of ωB97M-V's value. They share the structures and the model of the water, whose errors aren't in that spread."}, {"model": "with no outer waters", "equation": "[Zr(OH)₄(H₂O)₂] + NH₃ ⇌ [Zr(NH₃)(OH)₄(H₂O)] + H₂O", "known_error": "We found too few measured constants of this sort to check it. As a rough guide, this is the check of our binding constants. Against 553 binding constants that were measured, or follow from measured constants, ωB97M-V's values with no outer waters were 9.3 powers of ten off on average (185% of their mean size), with a mean error of +9.3.", "log₁₀ K of exchange": {"ωB97M-V": 2.4, "PBE0-D3(BJ)": 3.0, "r²SCAN-D4": 2.4, "LC-ωPBE-D3(BJ)": 3.2, "CCSD(T)": 2.5}, "agreement": "The 5 methods agree in sign, and span 0.8, or 33% of ωB97M-V's value. They share the structures and the model of the water, whose errors aren't in that spread.", "in_another_continuum": {"ωB97M-V in C-PCM": 2.1}}], "free_energy's_parts_kJ_per_mol": {"ωB97M-V energy in a vacuum": -2.6, "ωB97M-V SMD solvation": -24.0, "B3LYP-D4 nuclear motion, with spin and symmetry": 13.1, "total with no outer waters": -13.5, "ωB97M-V change to the model with outer waters": 1.8, "total with 12 outer waters": -11.7}, "species": [{"species": "[Zr(OH)₄(H₂O)₂]", "spin": "singlet", "coordination_number": 6, "shape": "distorted octahedral", "opposite_each_other": ["H₂O and OH", "H₂O and OH", "OH and OH"], "bonds_to_the_centre": [{"donor": "OH", "B3LYP-D4_lengths_Å": [2.015, 2.015, 2.033, 2.061], "ωB97M-V_bond_orders": [0.83, 0.83, 0.79, 0.7]}, {"donor": "H₂O", "B3LYP-D4_lengths_Å": [2.362, 2.386], "ωB97M-V_bond_orders": [0.27, 0.25]}], "ωB97M-V_charges_e": {"Zr": 1.71, "H₂O, on average": 0.15, "OH, on average": -0.51}, "most_positive_proton": {"on": "O", "ωB97M-V_charge_e": 0.434, "B3LYP-D4_bond_length_Å": 0.97}, "ωB97M-V_levels_eV": {"highest filled": -10.62, "lowest empty": 0.563}, "ωB97M-V_dipole_D": 12.21, "ωB97M-V_SMD_solvation_energy_kJ_per_mol": -176.8, "CCSD_T1_diagnostic": 0.0161, "B3LYP-D4_zero_point_energy_kJ_per_mol": 250.1, "symmetry_number": 2, "searched": {"relaxations by the learned potential": 264, "constitutions ranked by DFT": 14, "forms that DFT began to relax": 6}, "other_forms": [{"form": "[Zr(OH)₄(H₂O)]", "spin": "singlet", "shape": "trigonal bipyramidal", "donors": {"OH": 4, "H₂O": 1}, "free_energy_above_it_with_no_outer_waters_kJ_per_mol": {"ωB97M-V": 7.4, "PBE0-D3(BJ)": 0.7, "r²SCAN-D4": 7.3, "LC-ωPBE-D3(BJ)": 3.1}}, {"form": "[Zr(OH)₄(H₂O)₃]", "spin": "singlet", "shape": "capped octahedral", "donors": {"H₂O": 3, "OH": 4}, "free_energy_above_it_with_no_outer_waters_kJ_per_mol": {"ωB97M-V": 27.1, "PBE0-D3(BJ)": 32.0, "r²SCAN-D4": 24.3, "LC-ωPBE-D3(BJ)": 34.2}}], "its_clusters_with_outer_waters": [{"hydrogen_bonds_given_to_the_outer_waters": 7, "hydrogen_bonds_taken_from_them": 5, "ωB97M-V_charge_on_them_e": 0.01, "B3LYP-D4_bonds_to_the_centre_Å": {"OH": [2.018, 2.043, 2.054, 2.1], "H₂O": [2.294, 2.315]}, "ωB97M-V_chemical_potential_less_that_with_no_outer_waters_kJ_per_mol": -18.4}, {"hydrogen_bonds_given_to_the_outer_waters": 7, "hydrogen_bonds_taken_from_them": 4, "ωB97M-V_charge_on_them_e": 0.1, "B3LYP-D4_bonds_to_the_centre_Å": {"OH": [2.018, 2.028, 2.04, 2.074], "H₂O": [2.307, 2.366]}, "ωB97M-V_chemical_potential_less_that_with_no_outer_waters_kJ_per_mol": -4.7}, {"hydrogen_bonds_given_to_the_outer_waters": 8, "hydrogen_bonds_taken_from_them": 7, "ωB97M-V_charge_on_them_e": -0.05, "B3LYP-D4_bonds_to_the_centre_Å": {"OH": [2.003, 2.031, 2.077, 2.115], "H₂O": [2.304, 2.339]}, "ωB97M-V_chemical_potential_less_that_with_no_outer_waters_kJ_per_mol": -9.5}]}, {"species": "NH₃", "spin": "singlet", "most_positive_proton": {"on": "N", "ωB97M-V_charge_e": 0.304, "B3LYP-D4_bond_length_Å": 1.023}, "ωB97M-V_most_negative_donor's_charge_e": -0.91, "ωB97M-V_levels_eV": {"highest filled": -10.225, "lowest empty": 1.528}, "ωB97M-V_dipole_D": 2.06, "ωB97M-V_SMD_solvation_energy_kJ_per_mol": -13.8, "CCSD_T1_diagnostic": 0.0081, "B3LYP-D4_zero_point_energy_kJ_per_mol": 88.7, "symmetry_number": 3, "searched": {"relaxations by the learned potential": 88, "constitutions ranked by DFT": 1, "forms that DFT began to relax": 1}, "its_clusters_with_outer_waters": [{"hydrogen_bonds_given_to_the_outer_waters": 0, "hydrogen_bonds_taken_from_them": 1, "ωB97M-V_charge_on_them_e": -0.11, "ωB97M-V_chemical_potential_less_that_with_no_outer_waters_kJ_per_mol": 13.4}, {"hydrogen_bonds_given_to_the_outer_waters": 0, "hydrogen_bonds_taken_from_them": 1, "ωB97M-V_charge_on_them_e": -0.12, "ωB97M-V_chemical_potential_less_that_with_no_outer_waters_kJ_per_mol": 7.4}, {"hydrogen_bonds_given_to_the_outer_waters": 1, "hydrogen_bonds_taken_from_them": 1, "ωB97M-V_charge_on_them_e": -0.1, "ωB97M-V_chemical_potential_less_that_with_no_outer_waters_kJ_per_mol": 12.0}]}, {"species": "[Zr(NH₃)(OH)₄(H₂O)]", "spin": "singlet", "coordination_number": 6, "shape": "distorted octahedral", "opposite_each_other": ["H₂O and OH", "NH₃ and OH", "OH and OH"], "bonds_to_the_centre": [{"donor": "NH₃", "B3LYP-D4_lengths_Å": [2.433], "ωB97M-V_bond_orders": [0.3]}, {"donor": "OH", "B3LYP-D4_lengths_Å": [2.023, 2.029, 2.032, 2.039], "ωB97M-V_bond_orders": [0.81, 0.79, 0.78, 0.78]}, {"donor": "H₂O", "B3LYP-D4_lengths_Å": [2.382], "ωB97M-V_bond_orders": [0.26]}], "ωB97M-V_charges_e": {"Zr": 1.68, "NH₃": 0.18, "H₂O": 0.15, "OH, on average": -0.5}, "most_positive_proton": {"on": "O", "ωB97M-V_charge_e": 0.432, "B3LYP-D4_bond_length_Å": 0.97}, "ωB97M-V_levels_eV": {"highest filled": -10.494, "lowest empty": 0.58}, "ωB97M-V_dipole_D": 14.33, "ωB97M-V_SMD_solvation_energy_kJ_per_mol": -183.8, "CCSD_T1_diagnostic": 0.0162, "B3LYP-D4_zero_point_energy_kJ_per_mol": 286.6, "symmetry_number": 1, "searched": {"relaxations by the learned potential": 264, "constitutions ranked by DFT": 14, "forms that DFT began to relax": 6}, "other_forms": [{"form": "[Zr(NH₃)(OH)₄]", "spin": "singlet", "shape": "trigonal bipyramidal", "donors": {"NH₃": 1, "OH": 4}, "free_energy_above_it_with_no_outer_waters_kJ_per_mol": {"ωB97M-V": 6.4, "PBE0-D3(BJ)": 1.0, "r²SCAN-D4": 7.5, "LC-ωPBE-D3(BJ)": 2.2}}], "B3LYP-D4_harmonic_wavenumbers_cm⁻¹": "72 83 96 112 124 138 151 154 159 167 190 198 211 238 241 254 293 309 368 378 405 429 488 499 512 521 544 550 589 1182 1559 1586 1590 3450 3561 3565 3757 3828 3834 3837 3848 3849", "B3LYP-D4_atoms_Å": "Zr 0.000 0.000 0.000; N 1.289 2.021 -0.420; H 0.856 2.853 -0.010; H 1.392 2.215 -1.420; H 2.235 1.968 -0.034; O -1.343 1.592 1.157; O 0.977 0.053 1.777; O -1.298 -1.486 0.512; O 1.405 -1.031 -1.028; O -1.095 0.725 -1.551; H 1.376 -1.177 -1.983; H 1.221 0.772 2.374; H -1.790 2.286 0.646; H -1.327 1.623 -1.821; H -2.091 -1.723 0.013; H -0.978 2.029 1.942", "its_clusters_with_outer_waters": [{"hydrogen_bonds_given_to_the_outer_waters": 6, "hydrogen_bonds_taken_from_them": 5, "ωB97M-V_charge_on_them_e": -0.08, "B3LYP-D4_bonds_to_the_centre_Å": {"NH₃": [2.413], "OH": [2.016, 2.032, 2.051, 2.1], "H₂O": [2.302]}, "ωB97M-V_chemical_potential_less_that_with_no_outer_waters_kJ_per_mol": -7.2}], "the_first_cluster's_B3LYP-D4_atoms_Å": "Zr 0.000 0.000 0.000; N 1.695 1.717 -0.067; H 1.382 2.587 0.369; H 1.955 1.947 -1.029; H 2.554 1.442 0.414; O -1.094 1.646 1.181; O 0.683 -0.503 1.847; O -1.635 -1.234 0.103; O 1.286 -1.084 -1.111; O -0.818 1.113 -1.582; H 1.019 -1.710 -1.824; H 0.235 -0.366 2.707; H -1.604 2.326 0.683; H -1.251 1.972 -1.427; H -2.278 -1.191 -0.628; H -0.679 2.064 1.979; O -2.882 -0.914 2.505; H -3.586 -0.265 2.362; H -2.455 -1.028 1.613; O 2.829 2.346 3.109; H 3.152 2.991 2.463; H 3.081 1.461 2.737; O -3.000 -0.286 -2.344; H -2.734 -0.726 -3.177; H -2.188 0.236 -2.098; O 3.902 -0.862 -0.456; H 2.955 -0.954 -0.751; H 4.260 -0.139 -0.993; O 0.383 -2.851 -3.057; H -0.273 -2.368 -3.615; H 1.075 -3.133 -3.673; O -1.440 -1.331 -4.476; H -1.604 -1.541 -5.408; H -0.909 -0.491 -4.473; O -4.593 1.841 -1.680; H -4.989 2.274 -2.451; H -4.119 1.052 -2.042; O -2.487 3.197 -0.570; H -3.307 2.797 -0.959; H -2.598 4.157 -0.620; O 0.123 2.540 3.401; H 1.111 2.495 3.298; H -0.070 3.413 3.772; O 3.321 -0.194 2.223; H 3.666 -0.375 1.320; H 2.345 -0.370 2.126; O 0.051 0.894 -4.089; H -0.250 1.037 -3.144; H -0.226 1.690 -4.567; O -0.845 -0.008 4.186; H -0.654 0.938 4.023; H -1.624 -0.231 3.625"}], "run_times": ["a search by a learned potential (OrbMol-v2, with a cheap continuum), with single points by B3LYP-D4 in C-PCM water in PySCF, 4 runs (3 to 22 atoms): 18 to 197 s each on 8 vCPUs (AMD EPYC, Intel Xeon).", "relaxation of the likeliest forms by B3LYP-D4 in C-PCM water, in PySCF, 2 runs (18 to 19 atoms): 296 to 337 s each on 8 vCPUs (AMD EPYC, Intel Xeon).", "a search by a learned potential (OrbMol-v2, with a cheap continuum), with single points and forces by B3LYP-D4 in C-PCM water in PySCF, 2 runs (21 to 22 atoms): 198 to 332 s each on 8 vCPUs (AMD EPYC, Intel Xeon).", "relaxation of the likeliest forms by B3LYP-D4 in C-PCM water, in PySCF, 2 runs (3 to 4 atoms): 17 to 23 s each on 4 vCPUs (AMD EPYC).", "vibrations by B3LYP-D4 in C-PCM water, in PySCF, 4 runs (3 to 13 atoms): 5 to 421 s each on 4 vCPUs (AMD EPYC).", "def2-TZVPD single points in PySCF, in four functionals in SMD water, and in ωB97M-V also in C-PCM and a vacuum, 10 runs (3 to 18 atoms): 11 to 359 s each on 4 vCPUs (AMD EPYC).", "vibrations by B3LYP-D4 in C-PCM water, in PySCF, 3 runs (15 to 18 atoms): 205 to 214 s each on 16 vCPUs (AMD EPYC).", "a search for forms with more bound waters by a learned potential (OrbMol-v2, with a cheap continuum), with single points by B3LYP-D4 in C-PCM water in PySCF, 2 runs (21 to 22 atoms): 81 to 111 s each on 8 vCPUs (AMD EPYC, Intel Xeon).", "a search of outer waters by a learned potential (OrbMol-v2, with a cheap continuum), 7 runs (40 to 52 atoms): 514 to 1,151 s each on 32 vCPUs (AMD EPYC).", "relaxation with outer waters by B3LYP-D4 in C-PCM water, in PySCF, 11 runs (40 to 52 atoms): 252 to 936 s each on 16 vCPUs (AMD EPYC, Intel Xeon).", "a search of outer waters by a learned potential (OrbMol-v2, with a cheap continuum), with a closed-shell stand-in for the centre, 4 runs (51 to 52 atoms): 748 to 1,561 s each on 32 vCPUs (AMD EPYC, Intel Xeon).", "vibrations with outer waters by B3LYP-D4 in C-PCM water, in PySCF, 11 runs (40 to 52 atoms): 763 to 2,025 s each on 32 vCPUs (AMD EPYC, Intel Xeon).", "def2-TZVPD single points in PySCF, in three functionals in SMD water, 4 runs (51 to 52 atoms): 867 to 1,508 s each on 16 vCPUs (AMD EPYC, Intel Xeon).", "def2-TZVPD single points in PySCF, in three functionals in SMD water, 3 runs (40 atoms): 663 to 699 s each on 8 vCPUs (AMD EPYC)."]}